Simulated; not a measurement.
{"formula": "La2MnZnC", "space_group": "P4/mmm", "property": "magnetic ground state among collinear orders", "method": {"name": "r²SCAN", "program": "dft", "known_error": "On metals of V to Ni other than oxides and halides in our tests, it told rightly whether a magnet has a net moment or is an antiferromagnet in 82 of 96, made strong magnets' net moments 14% too large on average, and gave moments to 13 of 22 that have no magnetic order. Its competing phases and elements may have used any of our builds. Put on one zero, their energies agreed within 0.13 meV per atom in nine of ten, but about one magnetic run in fifty ended in another state."}, "notes": ["The moments are spins alone, and a site's is that within a sphere whose radius is about 0.4 of its atom's shortest bond.", "Plain r²SCAN's moments in the antiferromagnetic metals that we tested were about right where the measured ones are large, but 1 to 2 μB too high where those are about 2 μB or less. Plain r²SCAN also gives moments, small or large, to many metals that have no magnetic order."], "caution": "Some of these results are doubtful; see the notes after them.", "structure": {"cell": {"a": 5.34, "c": 3.918}, "sites": [["La", "2e", 0, 0.5, 0.5], ["Mn", "1a", 0, 0, 0], ["Zn", "1c", 0.5, 0.5, 0], ["C", "1b", 0, 0, 0.5]], "relaxed_in": "r²SCAN", "starting_structure": "a calculated one from the Alexandria database"}, "values": {"magnetic_order": "antiferromagnetic", "kind_of_order_is_decided_in_this_method": true, "net_moment_μB_per_formula_unit": 0.0, "site_moments_μB": {"Mn": [2.93, -2.93], "Zn": [0.1, -0.1]}, "list_of_orders": [{"order": "the ground state's order (spins opposed in all of the Mn–Mn pairs at 3.85 Å and none at 5.40 Å)", "energy_meV_per_magnetic_atom": -98}, {"order": "spins opposed in all of the Mn–Mn pairs at 3.85 Å and 1/4 at 5.40 Å", "energy_meV_per_magnetic_atom": -73}, {"order": "spins opposed in all of the Mn–Mn pairs at 3.85 Å and all at 5.40 Å", "energy_meV_per_magnetic_atom": -63}, {"order": "spins opposed in all of the Mn–Mn pairs at 3.85 Å and 3/4 at 5.40 Å", "energy_meV_per_magnetic_atom": -61}, {"order": "parallel spins", "energy_meV_per_magnetic_atom": 0}]}, "ground_state": {"method": "r²SCAN", "program": "dft", "energy_above_hull_meV_per_atom": 23}, "notes_on_the_results": {"notes": ["By their coarse meshes of k-points, the list's energies can be several meV off.", "Spins are opposed in all of the Mn–Mn pairs at 3.92 Å and in none at 5.34 Å. The spins form alternating (001) layers, 3.9 Å apart.", "This is the lowest state found from nine collinear starts. The list's distances and energies, per Mn, are from rougher runs with fewer k-points, on the structure relaxed from parallel spins. With the two compared states relaxed and with the full k-points, this state lies 120 meV per Mn below parallel spins. The list leaves out further states, from −48 up."]}}